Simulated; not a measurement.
{"formula": "MgH2", "space_group": "Pbcn", "property": "dielectric response", "method": {"name": "r²SCAN perturbation theory, at 0 K", "program": "dft", "known_error": "In our tests against measurements, in r²SCAN, electronic permittivities of main-group and closed-shell compounds were typically 4% too high (65 crystals), and static ones under 20 were 4% off (85, mostly measured at room temperature)."}, "notes": ["The indices and the reflectance, at normal incidence, hold well below the gap and above the vibrations, and the polarisability is by Clausius and Mossotti's relation. A single permittivity is a mean over directions, and the single index and the reflectance follow from the mean electronic permittivity. The principal indices are listed lowest first, and the birefringence is their spread.", "Tensors have x along a and y in the plane of a and b, and a Born tensor is that of the atom at its site's listed position, with a row for each direction of the field.", "The listed frequencies are harmonic, at Γ and transverse, with each degenerate set given once. Stability away from Γ wasn't calculated.", "The remaining notes are on the crystal's structure and ground state.", "The gap in r²SCAN is typically 20 to 30% too narrow, by our tests."], "values": {"static_permittivity": 9.89, "electronic_permittivity": 3.71, "ionic_permittivity": 6.18, "refractive_index": 1.93, "principal_refractive_indices": [1.913, 1.932, 1.932], "birefringence": 0.02, "reflectance_below_the_gap": 0.1, "electronic_polarisability_Å3_per_formula_unit": 3.36, "static_permittivity_tensor": [[9.91, 0, 0], [0, 10.0, 0], [0, 0, 9.71]], "electronic_permittivity_tensor": [[3.66, 0, 0], [0, 3.73, 0], [0, 0, 3.73]], "born_charges_e": [{"site": "Mg", "mean": 1.89, "tensor": [[1.83, 0, -0.06], [0, 1.92, 0], [-0.03, 0, 1.92]]}, {"site": "H", "mean": -0.95, "tensor": [[-0.92, -0.16, -0.11], [-0.17, -0.96, 0.02], [-0.1, 0.02, -0.96]]}], "infrared_active_frequencies_cm-1": [235, 299, 516, 532, 603, 872, 1053, 1056, 1127, 1209, 1339], "permittivity_that_each_adds": [0.0, 0.17, 0.83, 1.65, 1.64, 0.77, 0.44, 0.16, 0.23, 0.27, 0.02], "other_optical_frequencies_cm-1": [190, 197, 211, 256, 259, 315, 355, 527, 676, 702, 721, 851, 973, 1070, 1083, 1090, 1162, 1305, 1366, 1370, 1418, 1494], "highest_polar_longitudinal_frequency_cm-1": 1413}, "measured": ["Measured on MgH2 (alpha, rutile type, P42/mnm): refractive index 1.96 (at 589.3 nm, along c, optical measurement).", "Measured on MgH2 (P42/mnm): refractive index 1.95 (at 589 nm, middle principal value)."], "structure": {"cell": {"a": 4.474, "b": 5.402, "c": 4.903}, "sites": [["Mg", "4c", 0, 0.1658, 0.25], ["H", "8d", 0.2281, 0.1099, 0.5804]], "relaxed_in": "r²SCAN", "starting_structure": "a calculated one from the Materials Project"}, "ground_state": {"method": "r²SCAN", "program": "dft", "energy_above_hull_meV_per_atom": 0, "magnetic_order": "none"}, "notes_on_the_results": {"notes": ["Of the 6.18 that the ions add to the mean permittivity, 1.65 comes from the vibration at 532 cm⁻¹ (kinetic energy 95% H), 1.64 from that at 603 cm⁻¹ (95% H) and 0.83 from that at 516 cm⁻¹ (86% H and 14% Mg). The lowest vibration that adds 0.1 or more is at 299 cm⁻¹ (88% Mg and 12% H), and adds 0.17. The polar vibrations' mean frequency, weighted by what each adds and taken over inverse squares, is 599 cm⁻¹.", "The lowest optical vibration's kinetic energy is 99% Mg, and the highest one's 100% H.", "The structure's symmetry forbids piezoelectricity."]}, "run_times": {"this_property": ["r²SCAN DFPT Γ-point phonons, permittivity and Born charges with their ground state (12 atoms, 96 k-points, further k-points of its own for the field's response): 22 s on 16 vCPUs (Intel Xeon)."]}}